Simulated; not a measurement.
{"material": "P6/mmm NbAu₂(11-20) on P-6m2 ZrTe(10-10)", "family": "joints between two conductors", "design": {"substrate": "ZrTe", "film": "NbAu2", "fit": 1}, "method": "One abrupt interface between two stoichiometric slabs in vacuum, at 0 K, with the film strained to the substrate. Indices are on the axes of each space group's standard setting. Each crystal was relaxed beforehand in r²SCAN+rVV10 in VASP. The learned potential PET-MAD ranked its faces and endings, and with D3 chose the arrangement, and but for magnetic metals and some other magnets set the film's thinning and inner displacements and each slab's far face, which DFT holds as they are. r²SCAN+rVV10 in our DFT code (PAW, 480 eV, dipole correction) relaxed up to 6 Å on each side of the interface, and the same atoms of each slab alone, for up to three pairs of endings. The values are those of the pair with the highest work of separation less the cost of its two cuts, which is the potential's less what the bare slabs gain in DFT.", "check_against_measurements": {"summary": "The works were compared with published values for 30 pairs. The 6 pairs of solid elements, whose values rest on estimated surface energies, were 0.27 J/m² off (root mean square), but the 24 of a metal on a carbide, nitride or boride, mostly measured as liquid drops and then raised by 28% (the median by which the solid metals' calculated surface energies exceed their liquids' measured surface tensions), were 1.3 J/m² too high on average, and their differences hardly beat predicting none (1.15 against 1.26 J/m²). The work functions of 41 faces, nearly all of elements, were 0.31 eV off, and 0.11 eV too low on average. Works between other compounds, and the distance, are unchecked. About a fifth of the library was added after this comparison: most of its magnets, ordered alloys and semimetals, every crystal of over 24 atoms, and those with Pr, Nd or a noble gas.", "properties": {"work of separation": {"bar": "missed, with an error in a change of 1.18 J/m², against a bar of 0.45 and 1.44 for predicting no change", "least_change_taken_as_resolved": "1.45 J/m²"}, "contact potential": {"bar": "missed, with an error in a change of 0.41 eV, against a bar of 0.30 and 0.82 for predicting no change", "least_change_taken_as_resolved": "0.45 eV"}}}, "warnings": ["Nothing tests how far the two crystals would react in time, or whether this interface could be grown. Other faces, endings or oxygen contents can give very different values."], "substrate": {"formula": "ZrTe", "space_group": "P-6m2", "lattice_lengths_A": [3.785, 3.785, 3.873], "face": "(10-10)", "cells_in_the_ending": 1, "outer_planes_before_relaxing": "Te, Zr at 1.1 Å", "on_the_relaxed_bare_face": "each element's outermost atom lies at a depth of 0.0 Å for Te and 1.2 Å for Zr", "bare_work_function_eV": 4.61}, "film": {"formula": "NbAu2", "space_group": "P6/mmm", "lattice_lengths_A": [4.65, 4.65, 2.733], "face": "(11-20)", "cells_in_the_ending": 1, "outer_planes_before_relaxing": "NbAu₂, NbAu₂ at 2.3 Å", "on_the_relaxed_bare_face": "each element's outermost atom lies at a depth of 0.0 Å for Au and 0.3 Å for Nb", "note": "The lattice lengths are the unstrained crystal's, and the bare levels the strained film's.", "bare_work_function_eV": 5.12}, "fit": "2 cells of NbAu₂(11-20) on 3 of ZrTe(10-10), with [0001] along [1-21-3], in 44.0 Å² and 54 atoms; the film is strained by +1.4% and −1.5% in the plane and +0.1% along its normal", "values": {"work_of_separation_J_per_m2": 1.54, "shortest_distance_across_A": 2.76, "contact_potential_eV": 0.51}, "standard_errors": {}, "definitions": {"work_of_separation_J_per_m2": "The energy to part the interface into two relaxed slabs, with the film still strained.", "shortest_distance_across_A": "The shortest distance between an atom of the substrate and one of the film.", "contact_potential_eV": "The film's work function less the substrate's, on the bare faces that join."}, "search": ["the learned potential PET-MAD, with D3's dispersion, relaxed 32 placings, and has a work of separation of 1.60 J/m² for this one", "ZrTe ends, before relaxing and in one cell of its face, in Te, Zr at 1.1 Å", "NbAu₂ ends, before relaxing and in one cell of its face, in NbAu₂, NbAu₂ at 2.3 Å"], "other_endings": [], "bonding": "shortest distance across 2.76 Å (Au–Te, the film's atom first); contacts within 1.17 times their covalent radii and 0.7 Å of both atoms' shortest: Au–Te 9.1 per nm² at 2.76–2.77 Å, Nb–Te 9.1 per nm² at 2.99–3.00 Å", "structure": {"cell_A": [[3.785, 3.873, 0.0], [-7.571, 3.873, 0.0], [0.0, 0.0, 35.84]], "symbols": "Zr Te Zr Te Zr Te Zr Te Zr Te Zr Te Zr Te Zr Te Zr Te Zr Te Zr Te Zr Te Nb Au Au Nb Au Au Nb Au Au Nb Au Au Nb Au Au Nb Au Au Nb Au Au Nb Au Au Nb Au Au Nb Au Au", "substrate_atoms": 24, "positions_from_the_learned_potential_A": [[-1.9, 3.87, 6.76], [-0.01, 5.81, 7.51], [-3.79, 3.87, 9.72], [-1.9, 5.81, 10.84], [-1.87, 3.88, 13.02], [-3.79, 1.97, 14.1], [-3.82, 3.9, 16.33], [-1.89, 5.8, 17.4], [-5.69, 3.87, 6.76], [-3.8, 5.81, 7.51], [3.78, 3.87, 9.72], [1.89, 1.94, 10.84], [-5.68, 3.87, 13.01], [-3.78, 5.81, 14.12], [-7.53, 3.86, 16.33], [1.89, 1.96, 17.4], [1.88, 3.87, 6.76], [-0.01, 1.94, 7.51], [-0.0, 3.87, 9.72], [-1.9, 1.94, 10.84], [1.87, 3.87, 13.02], [0.0, 1.9, 14.1], [0.0, 3.87, 16.19], [-1.89, 1.94, 17.25], [-5.67, 3.88, 28.76], [-0.89, 0.9, 29.07], [-2.88, 3.0, 29.08], [-0.95, 2.9, 26.72], [-3.76, 3.87, 26.61], [3.78, 3.88, 26.61], [-5.67, 3.87, 24.32], [-0.94, 0.97, 24.32], [-2.83, 2.9, 24.32], [-0.95, 2.9, 22.01], [-3.75, 3.85, 22.0], [-0.03, 0.02, 21.99], [-3.78, 5.81, 19.71], [-0.85, 0.85, 19.59], [-2.9, 3.02, 19.61], [-3.78, 5.81, 28.76], [1.01, 2.83, 29.07], [-0.98, 4.93, 29.08], [0.95, 4.84, 26.72], [-1.87, 5.81, 26.61], [1.88, 1.94, 26.61], [-3.78, 5.81, 24.32], [0.95, 2.91, 24.32], [-0.94, 4.84, 24.32], [0.95, 4.85, 22.01], [-1.93, 5.87, 22.05], [-5.63, 5.75, 22.05], [-5.67, 3.87, 19.68], [0.92, 2.91, 19.82], [-0.91, 4.85, 19.81]], "relaxed_positions_A": [[-1.9, 3.87, 6.76], [-0.01, 5.81, 7.51], [-3.79, 3.87, 9.72], [-1.9, 5.81, 10.84], [-1.89, 3.88, 13.03], [-3.79, 1.95, 14.09], [-3.8, 3.89, 16.31], [-1.9, 5.83, 17.38], [-5.69, 3.87, 6.76], [-3.8, 5.81, 7.51], [3.78, 3.87, 9.72], [1.89, 1.94, 10.84], [-5.68, 3.87, 13.02], [-3.79, 5.81, 14.11], [-7.56, 3.85, 16.31], [1.9, 1.92, 17.38], [1.88, 3.87, 6.76], [-0.01, 1.94, 7.51], [-0.0, 3.87, 9.72], [-1.9, 1.94, 10.84], [1.89, 3.87, 13.03], [0.0, 1.92, 14.09], [-0.0, 3.87, 16.24], [-1.89, 1.94, 17.26], [-5.68, 3.88, 28.76], [-0.89, 0.9, 29.07], [-2.88, 3.0, 29.07], [-0.95, 2.9, 26.72], [-3.77, 3.87, 26.6], [3.77, 3.88, 26.6], [-5.68, 3.87, 24.31], [-0.94, 0.97, 24.31], [-2.83, 2.9, 24.31], [-0.95, 2.9, 22.02], [-3.77, 3.85, 21.97], [-0.01, 0.02, 21.97], [-3.78, 5.81, 19.7], [-0.89, 0.88, 19.6], [-2.89, 2.99, 19.61], [-3.78, 5.81, 28.76], [1.0, 2.83, 29.07], [-0.99, 4.93, 29.07], [0.94, 4.84, 26.72], [-1.87, 5.81, 26.6], [1.88, 1.94, 26.6], [-3.79, 5.81, 24.31], [0.95, 2.91, 24.31], [-0.94, 4.84, 24.31], [0.95, 4.85, 22.02], [-1.92, 5.84, 22.02], [-5.64, 5.78, 22.02], [-5.68, 3.87, 19.69], [0.91, 2.91, 19.77], [-0.91, 4.83, 19.77]], "largest_force_eV_per_A": 0.009}, "run_times": ["structure search with the learned potential PET-MAD and D3 (54 atoms): 99 s on 16 vCPUs (AMD EPYC).", "r²SCAN+rVV10 relaxation of a slab in our DFT code, 2 runs (30 to 54 atoms): 44 to 181 s each on 16 vCPUs (AMD EPYC).", "r²SCAN+rVV10 single point of a slab in our DFT code, 3 runs (24 to 54 atoms): 33 to 220 s each on 16 vCPUs (AMD EPYC, Intel Xeon).", "r²SCAN+rVV10 relaxation of a slab in our DFT code (24 atoms): 44 s on 16 vCPUs (AMD EPYC)."]}